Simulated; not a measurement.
{"formula": "Sr7CaTi8O24", "space_group": "Pm-3m", "property": "electronic permittivity and Born charges", "method": {"name": "HSE06 perturbation theory, with the ions held, on the structure from r²SCAN", "program": "dft", "known_error": "In our tests of HSE06 on 19 crystals without moments, the electronic permittivity was typically 2% from the measured one, and at worst 35% too low."}, "notes": ["The indices and the reflectance, at normal incidence, hold well below the gap and above the vibrations, and the polarisability is by Clausius and Mossotti's relation.", "Tensors have x along a and y in the plane of a and b, and a Born tensor is that of the atom at its site's listed position, with a row for each direction of the field. An element's sites are numbered in the structure's order.", "The remaining notes are on the crystal's structure and ground state.", "The gap in r²SCAN is typically 20 to 30% too narrow, by our tests."], "caution": "Some of these results are doubtful; see the notes after them.", "values": {"electronic_permittivity": 5.07, "refractive_index": 2.25, "principal_refractive_indices": [2.251, 2.251, 2.251], "birefringence": 0.0, "reflectance_below_the_gap": 0.148, "electronic_polarisability_Å3_per_formula_unit": 65.2, "electronic_permittivity_tensor": [[5.07, 0, 0], [0, 5.07, 0], [0, 0, 5.07]], "born_charges_e": [{"site": "Sr1", "mean": 2.54}, {"site": "Sr2", "mean": 2.52}, {"site": "Sr3", "mean": 2.53, "tensor": [[2.53, 0, 0], [0, 2.54, 0], [0, 0, 2.54]]}, {"site": "Ca", "mean": 2.53}, {"site": "Ti", "mean": 6.89}, {"site": "O1", "mean": -3.13, "tensor": [[-5.5, 0, 0], [0, -1.95, 0], [0, 0, -1.95]]}, {"site": "O2", "mean": -3.14, "tensor": [[-5.56, 0, 0], [0, -1.93, 0.02], [0, 0.02, -1.93]]}]}, "structure": {"cell": {"a": 7.8}, "sites": [["Sr", "1a", 0, 0, 0], ["Sr", "3c", 0, 0.5, 0.5], ["Sr", "3d", 0.5, 0, 0], ["Ca", "1b", 0.5, 0.5, 0.5], ["Ti", "8g", 0.2508, 0.2508, 0.2508], ["O", "12i", 0, 0.2508, 0.2508], ["O", "12j", 0.5, 0.2519, 0.2519]], "relaxed_in": "r²SCAN", "starting_structure": "a calculated one from the Materials Project"}, "ground_state": {"method": "r²SCAN", "program": "dft", "energy_above_hull_meV_per_atom": 9, "magnetic_order": "none"}, "notes_on_the_results": {"notes": ["The structure's stability wasn't tested in HSE06. In r²SCAN a vibration at Γ is imaginary, at 94i cm⁻¹."]}, "run_times": {"this_property": ["HSE06 single point (40 atoms, 3×3×3 k-mesh): 50 s on 16 vCPUs (Intel Xeon).", "HSE06 DFPT permittivity and Born charges with their ground state (40 atoms, 3×3×3 k-mesh, further k-points of its own for the field's response): 2.2 min on 32 vCPUs (Intel Xeon).", "Together these used 83 vCPU-minutes."]}}